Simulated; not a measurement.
{"formula": "Fe5Ga", "space_group": "Cmmm", "property": "Raman spectrum", "method": {"name": "harmonic modes at Γ, from force constants by displacements in r²SCAN", "program": "The DFT code, with our own scripts for the modes and their symmetries", "known_error": "In our tests on 8 metals, half of 23 measured Raman lines were met within 2.1%, but three were 13 to 15% off."}, "notes": ["The lines' areas aren't calculated.", "Scattering by magnons is left out.", "The k-points can move a metal's low modes far: in our tests a denser mesh raised one by half in one metal, and made a large imaginary one real in another.", "The remaining notes are on the crystal's structure and ground state.", "r²SCAN puts the magnetic metals Cr, Fe and Co too low in energy beside many of their compounds, so one that has been made can seem unstable, most of all where that element is among its competing phases.", "r²SCAN can give a metal moments that are too large, or that the real one lacks, and can choose the wrong order."], "caution": "Some of these results are doubtful; see the notes after them.", "structure": {"cell": {"a": 3.978, "b": 11.902, "c": 3.063}, "sites": [["Fe", "2a", 0, 0, 0], ["Fe", "4i", 0, 0.329, 0], ["Fe", "4j", 0, 0.1637, 0.5], ["Ga", "2c", 0.5, 0, 0.5]], "relaxed_in": "r²SCAN", "starting_structure": "a calculated one from the Alexandria database"}, "values": {"lines_allowed_by_symmetry": 6, "strongest_line_cm-1": null, "strongest_line_percent_of_area": null, "strongest_line_efficiency_1e-9_per_cm_per_sr": null, "total_efficiency_1e-9_per_cm_per_sr": null, "lines": [{"frequency_cm-1": 129, "symmetry": "B1g", "kinetic_energy_and_motion": "Fe 100%"}, {"frequency_cm-1": 185, "symmetry": "B3g", "kinetic_energy_and_motion": "Fe 100%"}, {"frequency_cm-1": 209, "symmetry": "Ag", "kinetic_energy_and_motion": "Fe 100%"}, {"frequency_cm-1": 253, "symmetry": "B3g", "kinetic_energy_and_motion": "Fe 100%"}, {"frequency_cm-1": 273, "symmetry": "Ag", "kinetic_energy_and_motion": "Fe 100%"}, {"frequency_cm-1": 280, "symmetry": "B1g", "kinetic_energy_and_motion": "Fe 100%"}], "optical_modes_by_where_symmetry_allows_them": {"Raman": "2Ag + 2B1g + 2B3g", "infrared": "3B1u + 3B2u + 3B3u"}}, "ground_state": {"method": "r²SCAN", "program": "dft", "energy_above_hull_meV_per_atom": 23, "magnetic_order": "ferromagnetic"}, "notes_on_the_results": {"notes": ["In r²SCAN the crystal has no gap, so any laser would be in resonance.", "A separate calculation of its harmonic spectrum, by frozen waves, found no imaginary mode at its own wavevectors.", "The remaining notes are on the crystal's structure and ground state.", "The crystal lies 23 meV per atom above another structure of this formula, one built by analogy with a form of Fe₄GaAl, in space group C2/m."]}, "run_times": {"this_property": ["r²SCAN finite-difference Γ-point phonons with their ground state (6 atoms, 1,188 k-points, spin-polarised): 7.0 min on 16 vCPUs (AMD EPYC)."]}}